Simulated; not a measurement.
{"formula": "CrI2F2", "space_group": "Cmmm", "property": "magnetic ground state among collinear orders", "method": {"name": "r²SCAN+U+rVV10 (U = 1 eV on Cr)", "program": "dft", "known_error": "On oxides and halides with a U in our tests, it told rightly whether a magnet has a net moment or is an antiferromagnet in 158 of 184, missed measured ordered moments by 0.3 μB on average, and gave an order to 10 of 11 that really have none. Its competing phases and elements may have used any of our builds. Put on one zero, their energies agreed within 0.13 meV per atom in nine of ten, but about one magnetic run in fifty ended in another state."}, "notes": ["The moments are spins alone, and a site's is that within a sphere whose radius is about 0.4 of its atom's shortest bond.", "The values with spin–orbit coupling rest on a further run, with no atom moved and the spins started along c. All the others leave it out."], "caution": "Some of these results are doubtful; see the notes after them.", "values": {"magnetic_order": "antiferromagnetic", "kind_of_order_is_decided_in_this_method": true, "net_moment_μB_per_formula_unit": 0.0, "site_moments_μB": {"Cr": [2.59, -2.59], "I": [0.05, -0.05]}, "with_spin_orbit": {"sizes_of_spin_moments_μB": {"Cr": 2.56}}, "without_it_on_the_same_k_points": {"sizes_of_spin_moments_μB": {"Cr": 2.55}}, "list_of_orders": [{"order": "spins opposed in half of the Cr–Cr pairs at 3.09 Å, all at 6.18 Å and half at 6.20 Å", "energy_meV_per_magnetic_atom": -42}, {"order": "parallel spins", "energy_meV_per_magnetic_atom": 0}, {"order": "the ground state's order (spins opposed in none of the Cr–Cr pairs at 3.09 Å, none at 6.18 Å and all at 6.20 Å)", "energy_meV_per_magnetic_atom": 0.7}, {"order": "spins opposed in half of the Cr–Cr pairs at 3.09 Å, all at 6.18 Å and none at 6.20 Å", "energy_meV_per_magnetic_atom": 5.9}, {"order": "spins opposed in all of the Cr–Cr pairs at 3.09 Å, none at 6.18 Å and all at 6.20 Å", "energy_meV_per_magnetic_atom": 8.1}]}, "structure": {"cell": {"a": 8.18, "b": 9.373, "c": 3.071}, "sites": [["Cr", "2a", 0, 0, 0], ["I", "4i", 0, 0.2944, 0], ["F", "4h", 0.1481, 0, 0.5]], "relaxed_in": "r²SCAN+U+rVV10 (U = 1 eV on Cr)", "starting_structure": "a calculated one, made by putting other elements into a structure from the Materials Project or the Crystallography Open Database and relaxing it with the learned potential PET-OMat"}, "ground_state": {"method": "r²SCAN+U+rVV10", "program": "dft", "energy_above_hull_meV_per_atom": 124}, "notes_on_the_results": {"notes": ["By their coarse meshes of k-points, the list's energies can be several meV off.", "Spins are parallel out to 6.14 Å, and opposed in all of the Cr–Cr pairs at 6.22 Å and in all at 6.94 Å. The spins form alternating (010) layers, 4.7 Å apart.", "This is the lowest state found from 14 collinear starts. The list's distances and energies, per Cr, are from rougher runs with fewer k-points, on the structure relaxed from parallel spins. With the two compared states relaxed and with the full k-points, this state lies 5.7 meV per Cr below parallel spins. The order that is lowest in the list ends 16.0 meV per Cr above this one. The list leaves out further states, from +10.3 up.", "The list's differences are far larger than the final runs', so its states probably have other fillings of the orbitals, and those differences aren't couplings of the spins.", "The electrons with a U may settle in several states, and this is the lowest that a search found in this cell.", "The crystal comes out as a metal with its U, which suits insulators: a U favours moments, and an order of charges or orbitals that would open a gap can be missed."]}}